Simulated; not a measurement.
{"formula": "RhBe", "space_group": "Pm-3m", "property": "relaxed structure and formation energy", "method": {"name": "r²SCAN", "program": "dft", "known_error": "On alloys and other crystals with few anions or none in our tests, it missed measured formation enthalpies by 0.05 eV per atom and volumes by 1.5% on average. Its competing phases and elements may have used one too. Put on one zero, their energies agreed within 0.13 meV per atom in nine of ten, but about one magnetic run in fifty ended in another state."}, "notes": ["A learned potential took the relaxation's first steps, and DFT finished it. No distortion of lower symmetry was looked for, except any that an order of spins or orbitals brings, so the crystal may be unstable against one.", "The hull is built from a list of measured and predicted phases of these elements, in the same method. Most of those were relaxed by a learned potential and then loosely by DFT, which in a few left the potential's cell as it was.", "In our tests the cohesive energies of 22 transition metals missed by 0.4 eV per atom on average, and a compound carries its elements' errors in proportion.", "The states at the Fermi level are averaged over about 0.1 eV.", "The formation energy is relative to fcc Rh and hcp Be.", "Our list of phases has no other structure of this formula, so none was compared."], "structure": {"cell": {"a": 2.764}, "sites": [["Rh", "1a", 0, 0, 0], ["Be", "1b", 0.5, 0.5, 0.5]], "relaxed_in": "r²SCAN", "before_relaxation": {"source": "a calculated one from the Materials Project", "space_group": "Pm-3m", "cell": {"a": 2.768}, "sites": [["Rh", "1a", 0, 0, 0], ["Be", "1b", 0.5, 0.5, 0.5]]}}, "values": {"formation_energy_eV_per_atom": -0.631, "energy_above_hull_meV_per_atom": 0, "cohesive_energy_eV_per_atom": 5.25, "band_gap_eV": 0.0, "states_at_fermi_level_per_eV_per_atom": 0.62, "unenhanced_sommerfeld_coefficient_mJ_per_K2_per_mol_of_atoms": 1.45, "density_g_per_cm3": 8.8, "volume_Å3_per_atom": 10.56, "magnetic_order": "none", "dimensions_of_bonding": 3, "is_polar": false, "nearest_neighbours_Å": {"Rh–Be": 2.39}, "neighbours": {"Rh": "8 Be at 2.39 Å and 6 Rh at 2.76 Å", "Be": "8 Rh at 2.39 Å and 6 Be at 2.76 Å"}, "lowest_mixture_of_other_formulas": [{"formula": "Rh3Be4", "space_group": "R-3", "share_of_atoms": 0.636, "formation_energy_eV_per_atom": -0.645, "structure_is_from": "our own calculations"}, {"formula": "Rh5Be3", "space_group": "P4/mmm", "share_of_atoms": 0.364, "formation_energy_eV_per_atom": -0.445, "structure_is_from": "Alexandria"}], "energy_above_that_mixture_meV_per_atom": -59}, "measured": ["Measured: density 9.036 g/cm³ (X-ray density)."], "notes_on_the_results": {"notes": ["The relaxed crystal is itself among the listed phases, one from the Materials Project, and the Materials Project or the COD lists a sample in its space group.", "No lower state came from starting with parallel spins."]}, "run_times": {"relaxation_and_ground_state": ["r²SCAN single point, 4 runs (2 atoms): from 2 s (2,916 k-points, light settings) to 6 s (2,916 k-points, spin-polarised, light settings) on 4 vCPUs (Intel Xeon), summing to 16 s.", "r²SCAN relaxation, 2 runs (2 atoms): 6 s (4,394 k-points, 4 steps) and 6 s (9,826 k-points, 5 steps) on 4 vCPUs.", "r²SCAN single point with band energies (2 atoms, 2,048 k-points, bands at 338 k-points): 4 s on 4 vCPUs (AMD EPYC 9R45).", "Together these used 2.1 vCPU-minutes."]}}